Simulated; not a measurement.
{"formula": "Sc3AuC", "space_group": "Pm-3m", "property": "magnetic ground state among collinear orders", "method": {"name": "r²SCAN", "program": "dft", "known_error": "On metals with no moment on V to Ni or in an f shell in our tests, it told rightly whether a magnet has a net moment or is an antiferromagnet in 4 of 7, gave moments to 7 of 18 that have no magnetic order, and made weak magnets' moments several times too large. Its competing phases and elements may have used any of our builds. Put on one zero, their energies agreed within 0.13 meV per atom in nine of ten, but about one magnetic run in fifty ended in another state."}, "notes": ["The moments are spins alone, and a site's is that within a sphere whose radius is about 0.4 of its atom's shortest bond.", "The values with spin–orbit coupling rest on a further run, with no atom moved and the spins started along c. All the others leave it out."], "caution": "Some of these results are doubtful; see the notes after them.", "values": {"magnetic_order": "ferromagnetic", "kind_of_order_is_decided_in_this_method": true, "net_moment_μB_per_formula_unit": 1.33, "magnetisation_T": 0.17, "site_moments_μB": {"Sc": 0.14, "Au": 0.11}, "spin_polarisation_at_fermi_level_percent": -8, "with_spin_orbit": {"net_spin_moment_μB_per_formula_unit": 1.13}, "without_it_on_the_same_k_points": {"net_spin_moment_μB_per_formula_unit": 1.28}, "list_of_orders": [{"order": "parallel spins", "energy_meV_per_magnetic_atom": 0}, {"order": "no moments", "energy_meV_per_magnetic_atom": 21}]}, "structure": {"cell": {"a": 4.472}, "sites": [["Sc", "3c", 0, 0.5, 0.5], ["Au", "1a", 0, 0, 0], ["C", "1b", 0.5, 0.5, 0.5]], "relaxed_in": "r²SCAN", "starting_structure": "a calculated one from the Open Quantum Materials Database"}, "ground_state": {"method": "r²SCAN", "program": "dft", "energy_above_hull_meV_per_atom": 39}, "notes_on_the_results": {"notes": ["By their coarse meshes of k-points, the list's energies can be several meV off.", "The polarisation is averaged over about 0.1 eV, and is negative since it favours the minority spin.", "The crystal lies 39 meV per atom above another structure of this formula, one from OQMD in space group Pnma.", "DFT often gives a metal weak moments that the real one lacks, so this one's may not be real.", "This is the lowest state found from six collinear starts. The list's distances and energies, per Sc or Au atom, are from rougher runs with fewer k-points, on the structure relaxed from parallel spins. With the full k-points, and relaxed only where that promised a gain, the best other state lies 18.9 meV per Sc or Au atom higher."]}}